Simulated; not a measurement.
{"formula": "Ba5Ca4", "space_group": "I4/mmm", "property": "relaxed structure and formation energy", "method": {"name": "r²SCAN", "program": "dft", "known_error": "On alloys and other crystals with few anions or none in our tests, it missed measured formation enthalpies by 0.05 eV per atom and volumes by 1.5% on average. Its competing phases and elements may have used any of our builds. Put on one zero, their energies agreed within 0.13 meV per atom in nine of ten, but about one magnetic run in fifty ended in another state."}, "notes": ["A learned potential took the relaxation's first steps, and DFT finished it. No distortion of lower symmetry was looked for, except any that an order of spins or orbitals brings, so the crystal may be unstable against one.", "The hull is built from a list of measured and predicted phases of these elements, in the same method. Most of those were relaxed by a learned potential and then loosely by DFT, which in a few left the potential's cell as it was.", "The states at the Fermi level are averaged over about 0.1 eV.", "A label such as Ba1 counts that element's sites, in the structure's order.", "The formation energy is relative to bcc Ba and fcc Ca."], "caution": "Some of these results are doubtful; see the notes after them.", "values": {"formation_energy_eV_per_atom": 0.026, "energy_above_hull_meV_per_atom": 26, "cohesive_energy_eV_per_atom": 2.03, "band_gap_eV": 0.0, "states_at_fermi_level_per_eV_per_atom": 0.92, "unenhanced_sommerfeld_coefficient_mJ_per_K2_per_mol_of_atoms": 2.17, "density_g_per_cm3": 2.83, "volume_Å3_per_atom": 55.27, "magnetic_order": "ferromagnetic", "kind_of_order_is_decided_in_this_method": true, "net_moment_μB_per_formula_unit": 0.58, "dimensions_of_bonding": 3, "is_polar": false, "nearest_neighbours_Å": {"Ca–Ca": 3.92, "Ba–Ba": 4.1}, "neighbours": {"Ba1": "8 Ba at 4.19 Å [cube]", "Ba2": "6 Ba (2 at 4.10, 2 at 4.19 and 2 at 4.73 Å) and 6 Ca (4 at 4.29 and 2 at 4.66 Å)", "Ca": "5 Ca (4 at 3.92 and 1 at 4.24 Å) and 6 Ba (4 at 4.29 and 2 at 4.66 Å)"}, "lowest_mixture_of_other_formulas": [{"formula": "Ba", "share_of_atoms": 0.556}, {"formula": "Ca", "share_of_atoms": 0.444}], "energy_above_that_mixture_meV_per_atom": 26}, "structure": {"cell": {"a": 14.035, "c": 5.05}, "sites": [["Ba", "2a", 0, 0, 0], ["Ba", "8h", 0.3313, 0.3313, 0], ["Ca", "8i", 0.3489, 0, 0]], "relaxed_in": "r²SCAN", "before_relaxation": {"source": "a calculated one from the Alexandria database", "space_group": "I4/mmm", "cell": {"a": 13.789, "c": 5.009}, "sites": [["Ba", "2a", 0, 0, 0], ["Ba", "8h", 0.3332, 0.3332, 0], ["Ca", "8i", 0.3437, 0, 0]]}}, "notes_on_the_results": {"notes": ["Another structure of this formula, one from Alexandria in space group I4/mmm too but with its atoms arranged differently, lies 6 meV per atom below the crystal. That structure has a formation energy of 0.020 eV per atom and 55.3 Å³ per atom, and is listed with 9 atoms in its primitive cell. On its own mesh of k-points, that structure's gap is zero in r²SCAN.", "DFT often gives a metal weak moments that the real one lacks, so this one's may not be real."]}, "run_times": {"relaxation_and_ground_state": ["The learned potential PET-MAD, first guess at the structure, which DFT may not use (9 atoms): 14 s on 4 vCPUs (AMD EPYC).", "r²SCAN single point, 8 runs (9 atoms): from 10 s (81 k-points, light settings) to 2.1 min (81 k-points, spin-polarised, light settings) on 4 vCPUs, summing to 6.8 min.", "r²SCAN single point, 2 runs (18 atoms, 40 k-points, spin-polarised, light settings): 28 to 32 s each on 16 vCPUs (AMD EPYC).", "r²SCAN relaxation, 4 runs (9 atoms): from 7 s (180 k-points, 2 steps) to 39 s (180 k-points, spin-polarised, 2 steps) on 16 vCPUs (AMD EPYC), summing to 84 s.", "r²SCAN single point with band energies, 2 runs (9 atoms, 180 k-points, bands at 82 k-points, spin-polarised): 44 to 51 s each on 16 vCPUs (AMD EPYC).", "Together these used 92 vCPU-minutes."]}}